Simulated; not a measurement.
{"formula": "IrGaSn", "space_group": "I4/mmm", "property": "relaxed structure and formation energy", "method": {"name": "r²SCAN", "program": "our DFT code", "known_error": "On alloys and other crystals with few anions or none in our tests, it missed measured formation enthalpies by 0.05 eV per atom and volumes by 1.5% on average. Its competing phases and elements may have used any of our builds. Put on one zero, their energies agreed within 0.13 meV per atom in nine of ten, but about one magnetic run in fifty ended in another state."}, "notes": ["A learned potential took the relaxation's first steps, and DFT finished it. No distortion of lower symmetry was looked for, except any that an order of spins or orbitals brings, so the crystal may be unstable against one.", "The values with spin–orbit coupling rest on a further run, with no atom moved. All the others leave it out. In our tests on six compounds, our DFT code and VASP differed by 0.01 eV per atom on average in the coupling's effect on the formation energy.", "The hull is built from a list of measured and predicted phases of these elements, in the same method. Most of those were relaxed by a learned potential and then loosely by DFT, which in a few left the potential's cell as it was.", "In our tests the cohesive energies of 22 transition metals missed by 0.4 eV per atom on average, and a compound carries its elements' errors in proportion.", "The states at the Fermi level are averaged over about 0.1 eV.", "The formation energy is relative to fcc Ir, α-Ga and grey Sn.", "Our list of phases has no other structure of this formula, so none was compared.", "r²SCAN puts grey tin, the reference for Sn, about 0.1 eV per atom too far below white tin, the metal (against the real difference in Mehl et al., arXiv:2010.07168). So a metal's formation energy can be about 0.1 eV too high for each Sn atom, as our fit to measured intermetallics also finds, with a wide scatter. That changes its energy above the hull only where elemental Sn is a competing phase."], "structure": {"cell": {"a": 4.351, "c": 12.295}, "sites": [["Ir", "4e", 0, 0, 0.1139], ["Ga", "4c", 0, 0.5, 0], ["Sn", "4d", 0, 0.5, 0.25]], "relaxed_in": "r²SCAN", "before_relaxation": {"source": "a calculated one from the Alexandria database", "space_group": "I4/mmm", "cell": {"a": 4.397, "c": 12.429}, "sites": [["Ir", "4e", 0, 0, 0.1145], ["Ga", "4c", 0, 0.5, 0], ["Sn", "4d", 0, 0.5, 0.25]]}}, "values": {"formation_energy_eV_per_atom": -0.341, "energy_above_hull_meV_per_atom": 58, "cohesive_energy_eV_per_atom": 4.75, "band_gap_eV": 0.0, "states_at_fermi_level_per_eV_per_atom": 0.34, "unenhanced_sommerfeld_coefficient_mJ_per_K2_per_mol_of_atoms": 0.8, "density_g_per_cm3": 10.86, "volume_Å3_per_atom": 19.4, "magnetic_order": "none", "formation_energy_with_spin_orbit_eV_per_atom": -0.326, "band_gap_with_spin_orbit_eV": 0.0, "states_at_fermi_level_with_spin_orbit_per_eV_per_atom": 0.34, "dimensions_of_bonding": 3, "is_polar": false, "nearest_neighbours_Å": {"Ir–Ga": 2.59, "Ir–Sn": 2.74}, "neighbours": {"Ir": "4 Ga at 2.59 Å, 4 Sn at 2.74 Å and 1 Ir at 2.80 Å", "Ga": "4 Ir at 2.59 Å, 2 Sn at 3.07 Å and 4 Ga at 3.08 Å", "Sn": "4 Ir at 2.74 Å, 2 Ga at 3.07 Å and 4 Sn at 3.08 Å"}, "lowest_mixture_of_other_formulas": [{"formula": "IrGa2", "space_group": "Cmcm", "share_of_atoms": 0.5, "formation_energy_eV_per_atom": -0.499, "structure_is_from": "the Materials Project"}, {"formula": "IrSn2", "space_group": "Fm-3m", "share_of_atoms": 0.5, "formation_energy_eV_per_atom": -0.298, "structure_is_from": "the Materials Project"}], "energy_above_that_mixture_meV_per_atom": 58}, "notes_on_the_results": {"notes": ["No lower state came from starting with parallel spins."]}, "run_times": {"relaxation_and_ground_state": ["The learned potential PET-MAD, first guess at the structure, which DFT may not use (6 atoms): 18 s on 4 vCPUs (Intel Xeon).", "Our DFT code, r²SCAN single point, 5 runs (6 atoms): from 5 s (256 k-points, light settings) to 11 s (800 k-points) on 4 vCPUs (AMD EPYC), summing to 41 s.", "Our DFT code, r²SCAN relaxation (6 atoms, 400 k-points, 4 steps): 12 s on 4 vCPUs (AMD EPYC).", "Our DFT code, r²SCAN single point with band energies (6 atoms, 400 k-points, bands at 184 k-points): 15 s on 4 vCPUs (AMD EPYC).", "Our DFT code, r²SCAN single point with density of states (6 atoms, 147 k-points, 1,176-point k-mesh for the density of states): 12 s on 4 vCPUs (AMD EPYC).", "Our DFT code, r²SCAN+SOC single point with density of states (6 atoms, 147 k-points, 1,176-point k-mesh for the density of states): 10 s on 16 vCPUs (AMD EPYC).", "Together these used 9.2 vCPU-minutes."]}}